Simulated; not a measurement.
{"reaction": "Sn(vinyl)Cl3 → SnHCl3 + C2H2", "what": "β-Hydride elimination from vinyl in trichloro(vinyl)tin, in the gas", "ligands": {"vinyl": "vinyl"}, "about": "Each species is calculated as one uncharged molecule in vacuum, in its lowest form found, whatever its form in a real solid, liquid or vapour. Molecules are chosen to fill series, and some have never been made.", "series": ["β-Hydride elimination from vinyl in M(vinyl)Cl3, in the gas", "β-Hydride elimination from X in SnCl3X, in the gas", "β-Hydride elimination from vinyl in Sn(vinyl)Z3, in the gas"], "method": {"program": "The DFT code, in Gaussian basis sets, with all electrons and scalar relativity (X2C).", "structures": "Shapes, conformers and spins were searched with the learned potential OrbMol-v2. The lowest few of each spin were then relaxed in PBE0-D3(BJ), which also gave the harmonic vibrations. That used x2c-TZVPPall on C and H, and the energies' basis on other atoms.", "energies": "Single points on those structures, each with a search for lower electronic states, in x2c-TZVPPall (quadruple zeta from K on) with added diffuse functions, and with no counterpoise correction. Open shells are unrestricted, and so is a singlet where that lowers it. Each species has the spin that is lowest in ωB97M-V, which is the main method. ωB97M(2) is a double hybrid.", "CCSD(T)": "On restricted Hartree–Fock orbitals, in x2c-TZVPPall, plus MP2's change on going to x2c-QZVPPall with added diffuse functions. Hf to Hg instead have cc-pwCVTZ-PP and cc-pwCVQZ-PP, with core potentials. The valence is correlated, with any shells just under it, and the rest is frozen. It isn't extrapolated to a complete basis.", "thermal_terms": "An ideal gas at 1 bar, of rigid rotors with PBE0-D3(BJ)'s unscaled harmonic vibrations. The entropy of modes under about 100 cm⁻¹ is damped by Grimme's formula. Only one conformer counts, so entropies and free energies of floppy molecules are rough. All the methods share these terms, and the spin–orbit shift.", "charges_and_bond_orders": "Intrinsic charges and spin populations come from the DFT code's own form of intrinsic atomic orbitals, and bond orders are Wiberg–Mayer indices in similar orbitals.", "spin_orbit_coupling": "Its shift is that of self-consistent two-component PBE0, in a triple-zeta basis with spin–orbit core potentials on heavy atoms. A light degenerate radical has its first-order lowering instead, and a free F, Cl or Br atom has its hydride's shift plus that lowering (an atom's from the DFT code's built-in PBE atom)."}, "check_against_measurements": "This kind of step is unchecked, as the check had no such case. On 16 measured enthalpies of reductive elimination (of H2, CH4, SiH4 or a halogen, mostly from groups 13 and 14), ωB97M-V is off by a mean of 11 kJ/mol (3.7%), and passes the marks that were set beforehand.", "check_of_the_search": "Of 139 random reactions that were searched again, with 2.5 times the effort and other random starts, 0 of 263 species and 2 of 32 saddles came out over 4 kJ/mol lower. The largest fall in a barrier was 41 kJ/mol (13%). The reaction enthalpies moved by a mean of 0.1 kJ/mol (0.04%). That leaves out 1 whose repeat hadn't ended.", "products_less_reactants": {"enthalpy_at_298_K_kJ_per_mol": {"ωB97M-V": 171.6, "PBE0-D3(BJ)": 191.3, "r²SCAN-D4": 182.6, "ωB97M(2)": 169.7, "CCSD(T)": 169.2}, "agreement": "The 5 values agree on its sign. They span 22 kJ/mol, or 13% of ωB97M-V's.", "its_parts_kJ_per_mol": {"ωB97M-V electronic energy": 190.3, "spin–orbit shift": 0.0, "PBE0-D3(BJ) zero-point energy": -20.8, "heating to 298 K": 2.2}, "PBE0-D3(BJ)_entropy_at_298_K_J_per_mol_K": 135, "ωB97M-V_Gibbs_energy_at_1_bar_kJ_per_mol": {"298 K": 131, "500 K": 102, "700 K": 72}, "D3(BJ)_dispersion's_part_of_PBE0's_value_kJ_per_mol": 9.8}, "barrier": {"path": "One step, in the reactant's spin, in which a hydrogen moves from the ligand's β carbon to the centre, through a four-membered ring. No other mechanism was searched, and one may be faster.", "search": "It's the lowest found in 16 tries with the learned potential OrbMol-v2, refined in PBE0-D3(BJ). It was followed downhill to both sides in PBE0-D3(BJ) too.", "check_against_measurements": "This reaction counts as unchecked, as the check had too few cases like it. A check on 9 measured activation energies (of β-hydride elimination from alkyls of B, Al and Ga, and of the decay of SiH4, Si2H6 and GeH4) missed its marks, as only 5 gave a saddle in PBE0. With ωB97M-V added for such saddles, 9 of the same cases give one, and ωB97M-V is off by a mean of 10 kJ/mol (6.3%), and most on Si2H6, whose saddle lies under its products. Its changes between like molecules are 83% off, and too few are clear for a verdict.", "from_the_separate_reactants_to_the_saddle_without_tunnelling": {"enthalpy_at_298_K_kJ_per_mol": {"ωB97M-V": 353.2, "PBE0-D3(BJ)": 352.1, "r²SCAN-D4": 339.4, "ωB97M(2)": 357.9, "CCSD(T)": 360.2}, "agreement": "The 5 values agree on its sign. They span 21 kJ/mol, or 6% of ωB97M-V's.", "its_parts_kJ_per_mol": {"ωB97M-V electronic energy": 373.6, "spin–orbit shift": 0.2, "PBE0-D3(BJ) zero-point energy": -20.6, "heating to 298 K": 0.1}, "PBE0-D3(BJ)_entropy_at_298_K_J_per_mol_K": -3, "ωB97M-V_Gibbs_energy_at_1_bar_kJ_per_mol": {"298 K": 354, "500 K": 354, "700 K": 352}, "D3(BJ)_dispersion's_part_of_PBE0's_value_kJ_per_mol": -1.5}, "saddle_in_PBE0-D3(BJ)": {"imaginary_wavenumber_cm⁻¹": 1029, "breaking": [{"bond": "C–H", "length_Å": 1.647, "order": 0.28}, {"bond": "Sn–C", "length_Å": 2.336, "order": 0.37}], "forming": [{"bond": "Sn–H", "length_Å": 1.812, "order": 0.49}], "moving_hydrogen's_intrinsic_charge_e": -0.12, "centre's_intrinsic_charge_e": 1.28, "atoms_Å": "Sn 0.000 0.000 0.000; C 1.175 -2.206 0.153; C 0.013 -2.315 -0.313; H 2.152 -2.502 0.491; H 1.601 -0.661 0.533; H -0.630 -3.100 -0.670; Cl -0.278 0.272 -2.283; Cl -1.747 -0.246 1.500; Cl 0.593 2.222 0.534"}}, "rates": {"method": "Transition-state theory for this one path, with no tunnelling or recrossing. It's capped where the step or its reverse would outrun the collisions of hard spheres 5 Å across. It's the forward rate alone, in the high-pressure limit, so a small molecule at a reactor's pressure can be far slower, and a surface far faster. The rates aren't checked against measurements, and an error of 10 kJ/mol changes one 8-fold at 300 °C. The methods share their entropies, whose error can be tenfold too, and isn't in the spread.", "200 °C": {"log10_of_the_rate_per_s": {"ωB97M-V": -26.1, "PBE0-D3(BJ)": -25.9, "r²SCAN-D4": -24.5, "ωB97M(2)": -26.6, "CCSD(T)": -26.8}, "spread_across_methods_in_powers_of_ten": 2.3, "in_ωB97M-V": {"set_by": "the saddle", "ΔH_kJ_per_mol": 354, "log10_of_the_prefactor_of_exp(−ΔH/RT)_per_s": 13.0}}, "300 °C": {"log10_of_the_rate_per_s": {"ωB97M-V": -19.1, "PBE0-D3(BJ)": -19.0, "r²SCAN-D4": -17.8, "ωB97M(2)": -19.5, "CCSD(T)": -19.7}, "spread_across_methods_in_powers_of_ten": 1.9, "in_ωB97M-V": {"set_by": "the saddle", "ΔH_kJ_per_mol": 355, "log10_of_the_prefactor_of_exp(−ΔH/RT)_per_s": 13.2}}, "400 °C": {"log10_of_the_rate_per_s": {"ωB97M-V": -14.2, "PBE0-D3(BJ)": -14.1, "r²SCAN-D4": -13.1, "ωB97M(2)": -14.6, "CCSD(T)": -14.7}, "spread_across_methods_in_powers_of_ten": 1.6, "in_ωB97M-V": {"set_by": "the saddle", "ΔH_kJ_per_mol": 355, "log10_of_the_prefactor_of_exp(−ΔH/RT)_per_s": 13.3}}}, "species": [{"species": "Sn(vinyl)Cl3", "name": "trichloro(vinyl)tin", "formula": "C2H3Cl3Sn", "spin": "singlet", "starts_relaxed": {"by the learned potential": 24, "by DFT, until clearly higher": 2}, "in_PBE0-D3(BJ)": {"bonds_to_the_centre": [{"ligand": "vinyl", "count": 1, "distances_Å": {"Sn–C": 2.103}, "bond_order": 0.84, "relaxed_force_constant_N_per_m": 238, "ligand's_intrinsic_charge_e": -0.19}, {"ligand": "Cl", "count": 3, "distances_Å": {"Sn–Cl": 2.309}, "bond_order": 0.83, "relaxed_force_constant_N_per_m": 233, "ligand's_intrinsic_charge_e": -0.36}], "angles_degrees": {"C–Sn–Cl": [109, 113], "Cl–Sn–Cl": [106, 107]}, "centre's_charge_e": {"intrinsic": 1.28, "Bader": 1.94}, "dipole_moment_D": 3.52, "highest_filled_level_eV": -9.07, "orbital_gap_eV": 7.01, "zero_point_energy_kJ_per_mol": 119.7, "entropy_at_298_K_J_per_mol_K": 408, "strongest_harmonic_infrared_bands_[cm⁻¹,km/mol]": [[369, 22], [385, 139], [498, 46], [1026, 40], [1258, 23]], "atoms_Å": "Sn 0.000 0.000 0.000; C 1.066 -1.033 2.605; C -0.050 -0.669 1.993; H 2.035 -1.004 2.117; H 1.053 -1.382 3.634; H -1.014 -0.702 2.489; Cl -0.790 2.154 -0.258; Cl 2.183 -0.034 -0.761; Cl -1.253 -1.307 -1.434"}}, {"species": "SnHCl3", "name": "trichlorohydridotin", "formula": "HCl3Sn", "spin": "singlet", "starts_relaxed": {"by the learned potential": 16, "by DFT, until clearly higher": 3}, "in_PBE0-D3(BJ)": {"bonds_to_the_centre": [{"ligand": "H", "count": 1, "distances_Å": {"Sn–H": 1.694}, "bond_order": 0.86, "relaxed_force_constant_N_per_m": 234, "ligand's_intrinsic_charge_e": -0.12}, {"ligand": "Cl", "count": 3, "distances_Å": {"Sn–Cl": 2.302}, "bond_order": 0.85, "relaxed_force_constant_N_per_m": 241, "ligand's_intrinsic_charge_e": -0.35}], "angles_degrees": {"Cl–Sn–Cl": [107], "Cl–Sn–H": [112]}, "centre's_charge_e": {"intrinsic": 1.18, "Bader": 1.91}, "dipole_moment_D": 2.01, "highest_filled_level_eV": -9.43, "orbital_gap_eV": 7.14, "zero_point_energy_kJ_per_mol": 27.5, "entropy_at_298_K_J_per_mol_K": 344, "strongest_harmonic_infrared_bands_[cm⁻¹,km/mol]": [[130, 10], [379, 12], [391, 166], [550, 106], [1995, 54]], "atoms_Å": "Sn 0.000 0.000 0.000; H 0.403 -1.642 0.093; Cl 0.072 0.768 -2.169; Cl 1.448 1.296 1.235; Cl -2.123 0.397 0.797"}}, {"species": "C2H2", "name": "acetylene", "formula": "C2H2", "smiles": "C#C", "spin": "singlet"}], "run_times": ["search over shapes, conformers and spins, with the learned potential OrbMol-v2, 3 runs (4 to 9 atoms): 14 to 45 s each on 4 vCPUs (AMD EPYC).", "PBE0-D3(BJ) relaxations and vibrations, in the DFT code, 3 runs (4 to 9 atoms): 8 to 334 s each on 4 vCPUs (AMD EPYC).", "single points in four functionals, with PBE0's charges and bond orders, in the DFT code, 4 runs (4 to 9 atoms): 18 to 127 s each on 4 vCPUs (AMD EPYC).", "PBE0 single points without and with spin–orbit coupling, in the DFT code, 4 runs (4 to 9 atoms): 5 to 15 s each on 4 vCPUs (AMD EPYC).", "CCSD(T) in a triple-zeta basis, and MP2 in a quadruple-zeta one, in the DFT code, 2 runs (9 atoms): 62 to 65 s each on 16 vCPUs (AMD EPYC).", "CCSD(T) in a triple-zeta basis, and MP2 in a quadruple-zeta one, in the DFT code (5 atoms): 21 s on 8 vCPUs (AMD EPYC).", "CCSD(T) in a triple-zeta basis, and MP2 in a quadruple-zeta one, in the DFT code (4 atoms): 8 s on 4 vCPUs (AMD EPYC).", "search for the saddle point, with the learned potential OrbMol-v2 (9 atoms): 145 s on 4 vCPUs (AMD EPYC).", "PBE0-D3(BJ) saddle search and vibrations, in the DFT code (9 atoms): 576 s on 4 vCPUs (AMD EPYC)."]}